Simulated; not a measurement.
{"material": "amorphous SiO₂/largely crystalline HfO₂ with an oxide layer of 75% Ge and 25% Pr", "family": "dipole layers between amorphous silica and largely crystalline hafnia", "design": {"dopant": "Ge", "codopant": "Pr", "share": 25}, "added_cations_1e14_per_cm2": {"Ge": 5.44, "Pr": 1.81}, "method": "Learned potentials made this structure. NEP89 quenched the two films, and PET-MAD relaxed them, and then, with every mass set to 25 u, melted the middle of the stack at 5000 K, held it at 3200 K for 4.5 ps, cooled it to 1400 K in 9 ps and then to 100 K, and relaxed it. r²SCAN in our DFT code at 500 eV (PAW, Γ point, dipole correction) then relaxed it for up to 12 steps, towards 0.12 eV/Å. Atoms tagged 0 stayed where the potentials put them, and those tagged 2 moved as one body. The undoped stacks' and crystalline oxides' values were calculated beforehand in our DFT code, with the same PAW files. A threshold shift is the vacuum step of a blank, which is the same stack with a layer of HfO₂, less this stack's. The learned potential is poor for open 4f shells, so it melted La in place of Pr, and only the DFT relaxation tells the two apart. There Pr is trivalent, with its 4f electrons held in the core, so their levels are left out of the gap.", "check_against_measurements": "This method missed its check: for six elements, differences between mean shifts were 0.32 V off, where 0.25 was allowed and predicting no change gives 0.44. That supports a large change's direction, and not its size. The other quantities are unchecked. No measured shift was compared for Ge. No measured shift was compared for Pr.", "limits": "There is no silicon channel, gate metal or fixed charge, and the layer was put at the interface by hand. The potentials have no explicit long-range electrostatics. PET-MAD's energies favour large dipoles more than r²SCAN's do, so it probably exaggerates differences between layers. The slab's free faces can set its gap. The melt's height is fixed by an assumed volume for each oxide, which the added thickness mostly repeats.", "note": "This is one small glass. Its step scatters from glass to glass by 0.6 to 1.2 V, depending on the layer, so only the mean of many is a prediction. A state's shares are as our DFT code divides it among the atoms, and another division would give other shares.", "caution": "Some of these results are doubtful; see the notes after them.", "zero_of_the_shifts": "The blank only adds HfO₂ to HfO₂, which should shift nothing, yet its vacuum step lies 0.26 ± 0.05 V from that of the stack with no layer, for an unknown cause. So the zero of these shifts is unsure by about that much, and those from the blank were mostly more negative than the measured ones. This layer's mean shift is negative from the blank and positive from the stack with no layer, so the calculation doesn't show which way it moves a threshold.", "threshold_shift_of_all_cells_V": {"mean": -0.194, "standard_error": 0.071, "cells": 126, "mean_from_the_stack_with_no_layer": 0.079}, "r2SCAN": {"vacuum_step_hafnia_less_silica_eV": 0.912, "slab_gap_eV": 2.849, "highest_filled_state_shares": {"O": 0.94, "Si": 0.0, "Hf": 0.06, "Pr": 0.0, "Ge": 0.0}, "lowest_empty_state_shares": {"O": 0.58, "Si": 0.2, "Hf": 0.03, "Pr": 0.01, "Ge": 0.18}, "threshold_shift_V": -1.366, "largest_force_left_eV_per_angstrom": 0.088, "dopants": {"Ge": {"effective_coordination_number": 4.43, "oxygen_bond_angstrom": 1.794, "share_of_its_oxygens_on_Si": 0.36, "share_of_its_oxygens_on_Hf": 0.6}, "Pr": {"effective_coordination_number": 6.25, "oxygen_bond_angstrom": 2.449, "share_of_its_oxygens_on_Si": 0.53, "share_of_its_oxygens_on_Hf": 0.67}}, "Si_O_Si_bridges": 38, "oxygens_on_one_Si": 20, "O_O_bonds": 0}, "structure_from_the_learned_potentials": {"cell_angstrom": [10.5, 10.5, 29.0], "elements": "O O Si Si Si O O O Si O O Si O O Si O Si O Si Si O O O O O Si O Si O O O O Si O Si Si O O Si O O O O Si O O O O O O Si O O Si O O O O O O Si O Si O Si Si O O O Si Si O O O O O O O Hf O O Hf O Hf O Hf Hf O Hf O Hf Hf O O Hf O O O Hf O O O O O O Hf O O Hf O O Hf O O Hf O Hf O Hf O Hf Hf Hf O Hf O Hf O O O Hf O O O O O O O O O Hf O O Hf Pr O O O Ge O Ge O O O O Ge O O O O Ge O Ge O O Ge Pr", "tags": "11100011100110011011101000011110000000100010011110101111001111101011100022111121112122111221121122212221122111211111211112212211121212112211111211111111111111111111111", "positions_angstrom": [[6.169, 9.205, 12.991], [9.498, 0.822, 10.58], [0.706, 6.26, 10.97], [5.177, 0.056, 6.822], [10.236, 8.836, 7.208], [8.065, 0.122, 8.521], [4.386, 4.608, 14.453], [5.932, 0.368, 10.977], [5.116, 10.269, 12.252], [1.141, 4.42, 7.602], [4.697, 5.555, 5.642], [1.43, 6.586, 16.895], [8.025, 2.247, 12.44], [2.021, 5.082, 5.237], [1.091, 3.98, 6.036], [1.719, 7.448, 11.587], [9.326, 7.315, 15.595], [6.965, 6.523, 6.785], [9.064, 10.036, 9.665], [4.804, 4.219, 9.347], [1.094, 6.281, 9.402], [5.476, 10.496, 8.385], [8.036, 6.633, 9.209], [4.266, 1.364, 6.423], [8.49, 2.088, 6.793], [3.159, 6.142, 5.767], [2.283, 10.496, 5.452], [5.24, 1.054, 9.646], [1.08, 4.804, 11.642], [1.429, 1.96, 10.313], [4.118, 7.542, 10.368], [9.384, 10.019, 6.412], [2.674, 8.983, 5.966], [4.204, 9.258, 6.543], [2.622, 1.268, 6.436], [8.585, 3.684, 6.449], [8.774, 4.814, 7.629], [2.877, 6.382, 7.355], [2.256, 0.741, 9.6], [6.706, 0.15, 6.216], [2.934, 7.616, 5.084], [1.292, 8.655, 6.797], [2.106, 9.62, 10.029], [8.154, 0.487, 6.943], [1.854, 2.555, 5.857], [8.432, 9.003, 10.721], [3.185, 4.492, 9.195], [6.15, 4.829, 16.366], [5.203, 5.181, 10.616], [9.471, 7.399, 7.015], [5.841, 5.215, 14.784], [7.084, 4.106, 5.858], [6.84, 6.986, 11.473], [9.295, 1.314, 12.139], [5.418, 2.676, 9.466], [3.745, 9.366, 12.041], [10.009, 3.853, 5.602], [5.543, 4.683, 8.005], [0.077, 2.198, 12.609], [9.619, 6.556, 11.265], [8.09, 6.137, 10.731], [2.868, 6.01, 16.36], [2.891, 8.498, 10.951], [2.164, 1.002, 7.995], [5.152, 6.642, 11.351], [2.068, 5.464, 8.418], [4.619, 0.578, 13.526], [3.725, 1.005, 10.146], [4.866, 6.669, 18.133], [8.352, 6.4, 7.648], [6.032, 5.204, 6.532], [10.206, 9.215, 8.789], [9.47, 3.335, 22.272], [1.964, 10.196, 21.653], [10.315, 1.781, 20.202], [0.361, 6.62, 15.645], [5.933, 2.563, 15.271], [5.784, 6.852, 15.232], [3.407, 8.596, 22.102], [2.795, 8.283, 14.744], [7.783, 1.143, 20.101], [8.13, 8.781, 12.652], [10.048, 8.679, 23.916], [6.082, 3.636, 21.257], [1.995, 1.601, 23.578], [3.176, 1.559, 21.915], [8.859, 1.619, 18.533], [5.153, 5.696, 21.013], [8.846, 5.012, 18.774], [4.224, 3.378, 22.068], [8.781, 1.416, 22.067], [0.969, 0.086, 19.864], [0.137, 8.738, 19.874], [6.905, 4.752, 22.812], [6.109, 0.09, 20.997], [10.009, 3.411, 18.311], [9.861, 7.029, 22.031], [7.307, 7.742, 23.843], [6.032, 6.616, 22.891], [9.593, 6.881, 18.634], [9.975, 10.171, 21.777], [1.599, 3.551, 21.778], [2.076, 8.647, 23.732], [6.811, 2.116, 22.197], [9.544, 8.694, 16.405], [0.721, 6.922, 23.492], [1.818, 6.811, 21.793], [7.876, 4.225, 20.382], [6.101, 7.483, 19.837], [2.324, 1.834, 20.108], [1.987, 5.026, 23.801], [4.321, 2.493, 14.048], [3.109, 1.898, 15.684], [7.605, 3.066, 17.755], [4.67, 8.465, 14.509], [4.886, 1.672, 20.242], [8.814, 5.239, 22.033], [6.935, 8.183, 17.733], [1.035, 3.546, 19.704], [5.412, 1.191, 17.516], [1.134, 7.065, 19.788], [3.118, 5.172, 22.092], [0.607, 3.384, 23.472], [5.465, 3.019, 12.413], [8.477, 8.539, 22.438], [9.99, 1.419, 23.76], [3.695, 1.654, 18.522], [10.328, 5.128, 20.335], [10.145, 0.023, 18.277], [7.474, 10.332, 22.436], [3.561, 5.178, 18.141], [10.011, 5.21, 23.813], [2.738, 3.11, 12.812], [5.491, 8.387, 21.654], [7.491, 6.82, 21.399], [2.914, 8.129, 20.197], [4.036, 6.762, 23.153], [4.402, 0.02, 22.34], [5.41, 9.58, 19.211], [7.732, 8.881, 20.15], [8.967, 8.816, 18.485], [4.744, 3.53, 18.055], [2.733, 4.958, 19.988], [0.782, 10.269, 23.366], [2.366, 5.689, 13.978], [1.344, 4.116, 15.188], [7.022, 4.89, 13.721], [2.382, 0.145, 18.269], [1.606, 2.735, 16.157], [0.403, 1.515, 16.218], [6.554, 6.528, 17.062], [2.228, 3.135, 17.894], [5.207, 9.416, 16.12], [1.537, 7.974, 17.69], [4.565, 6.803, 12.841], [1.393, 2.96, 11.774], [9.07, 10.45, 13.014], [8.949, 7.626, 14.036], [7.048, 5.909, 18.692], [8.265, 6.299, 16.299], [7.038, 3.675, 12.396], [7.859, 4.579, 11.085], [6.075, 2.91, 16.958], [1.318, 5.572, 18.179], [7.764, 0.024, 17.633], [6.087, 9.952, 17.567], [1.307, 9.912, 16.275]]}, "structure_after_r2SCAN": {"cell_angstrom": [10.5, 10.5, 29.0], "elements": "O O Si Si Si O O O Si O O Si O O Si O Si O Si Si O O O O O Si O Si O O O O Si O Si Si O O Si O O O O Si O O O O O O Si O O Si O O O O O O Si O Si O Si Si O O O Si Si O O O O O O O Hf O O Hf O Hf O Hf Hf O Hf O Hf Hf O O Hf O O O Hf O O O O O O Hf O O Hf O O Hf O O Hf O Hf O Hf O Hf Hf Hf O Hf O Hf O O O Hf O O O O O O O O O Hf O O Hf Pr O O O Ge O Ge O O O O Ge O O O O Ge O Ge O O Ge Pr", "tags": "11100011100110011011101000011110000000100010011110101111001111101011100022111121112122111221121122212221122111211111211112212211121212112211111211111111111111111111111", "positions_angstrom": [[6.202, 9.206, 12.922], [9.604, 0.805, 10.55], [0.688, 6.257, 10.947], [5.177, 0.056, 6.822], [10.236, 8.836, 7.208], [8.065, 0.122, 8.521], [4.58, 4.611, 14.294], [5.992, 0.361, 10.918], [5.152, 10.253, 12.171], [1.141, 4.42, 7.602], [4.697, 5.555, 5.642], [1.793, 6.724, 16.6], [8.331, 2.422, 12.327], [2.021, 5.082, 5.237], [1.091, 3.98, 6.036], [1.73, 7.428, 11.561], [9.64, 7.35, 15.384], [6.965, 6.523, 6.785], [9.083, 10.045, 9.659], [4.791, 4.207, 9.336], [1.086, 6.287, 9.379], [5.476, 10.496, 8.385], [8.041, 6.721, 9.171], [4.266, 1.364, 6.423], [8.49, 2.088, 6.793], [3.159, 6.142, 5.767], [2.283, 10.496, 5.452], [5.245, 1.054, 9.638], [1.041, 4.794, 11.604], [1.486, 2.022, 10.252], [4.089, 7.499, 10.279], [9.384, 10.019, 6.412], [2.674, 8.983, 5.966], [4.204, 9.258, 6.543], [2.622, 1.268, 6.436], [8.585, 3.684, 6.449], [8.774, 4.814, 7.629], [2.877, 6.382, 7.355], [2.265, 0.744, 9.602], [6.706, 0.15, 6.216], [2.934, 7.616, 5.084], [1.292, 8.655, 6.797], [2.093, 9.618, 10.002], [8.154, 0.487, 6.943], [1.854, 2.555, 5.857], [8.444, 9.02, 10.71], [3.176, 4.491, 9.179], [6.462, 4.847, 16.128], [5.185, 5.156, 10.602], [9.471, 7.399, 7.015], [6.03, 5.25, 14.597], [7.084, 4.106, 5.858], [6.818, 6.996, 11.386], [9.448, 1.31, 12.118], [5.384, 2.664, 9.403], [3.803, 9.344, 11.926], [10.009, 3.853, 5.602], [5.543, 4.683, 8.005], [0.34, 2.002, 12.619], [9.608, 6.563, 11.212], [8.083, 6.166, 10.671], [3.207, 6.145, 16.003], [2.896, 8.48, 10.898], [2.164, 1.002, 7.995], [5.151, 6.641, 11.277], [2.068, 5.464, 8.418], [4.638, 0.588, 13.406], [3.739, 0.968, 10.154], [5.215, 6.714, 17.825], [8.352, 6.4, 7.648], [6.032, 5.204, 6.532], [10.206, 9.215, 8.789], [9.921, 3.439, 21.988], [2.416, 10.299, 21.37], [10.737, 1.889, 19.888], [0.68, 6.673, 15.377], [6.126, 2.585, 15.027], [6.038, 6.879, 15.028], [3.858, 8.7, 21.818], [2.91, 8.534, 14.643], [8.241, 1.225, 19.768], [8.171, 8.813, 12.63], [10.5, 8.783, 23.633], [6.536, 3.752, 20.994], [2.446, 1.704, 23.294], [3.627, 1.663, 21.632], [9.317, 1.702, 18.158], [5.585, 5.81, 20.735], [9.233, 5.122, 18.484], [4.675, 3.481, 21.784], [9.233, 1.52, 21.784], [1.361, 0.166, 19.628], [0.569, 8.791, 19.647], [7.357, 4.855, 22.529], [6.577, 0.201, 20.704], [10.407, 3.551, 18.039], [10.312, 7.133, 21.747], [7.759, 7.846, 23.559], [6.483, 6.719, 22.608], [9.995, 6.963, 18.335], [10.426, 10.274, 21.493], [2.051, 3.655, 21.495], [2.527, 8.751, 23.448], [7.263, 2.206, 21.877], [9.881, 8.75, 16.136], [1.172, 7.026, 23.208], [2.27, 6.915, 21.509], [8.312, 4.325, 20.102], [6.458, 7.554, 19.582], [2.73, 1.924, 19.851], [2.439, 5.13, 23.517], [4.471, 2.514, 13.918], [3.128, 1.85, 15.385], [7.99, 3.107, 17.412], [4.795, 8.475, 14.458], [5.292, 1.75, 19.963], [9.266, 5.343, 21.749], [7.302, 8.24, 17.463], [1.422, 3.645, 19.46], [5.775, 1.241, 17.24], [1.588, 7.162, 19.522], [3.57, 5.276, 21.809], [1.058, 3.488, 23.189], [5.632, 2.913, 12.233], [8.929, 8.642, 22.154], [10.442, 1.522, 23.476], [4.074, 1.708, 18.292], [10.753, 5.246, 20.052], [10.533, 0.026, 18.063], [7.926, 10.436, 22.152], [3.9, 5.224, 17.808], [10.462, 5.313, 23.529], [2.914, 3.282, 12.625], [5.943, 8.491, 21.371], [7.932, 6.921, 21.113], [3.399, 8.2, 19.905], [4.488, 6.866, 22.87], [4.854, 0.124, 22.056], [5.809, 9.67, 18.953], [8.127, 8.979, 19.877], [9.346, 8.873, 18.252], [5.08, 3.567, 17.776], [3.173, 5.035, 19.676], [1.234, 10.372, 23.082], [2.528, 5.648, 13.756], [1.484, 4.138, 15.008], [7.152, 4.942, 13.469], [2.741, 0.235, 18.007], [1.727, 2.796, 16.022], [0.449, 1.657, 16.203], [6.88, 6.569, 16.836], [2.578, 3.212, 17.624], [5.521, 9.469, 15.928], [1.884, 8.097, 17.405], [4.567, 6.815, 12.759], [1.487, 2.977, 11.748], [9.078, 10.488, 12.989], [9.151, 7.634, 13.847], [7.401, 5.967, 18.45], [8.602, 6.312, 16.09], [7.152, 3.676, 12.229], [7.855, 4.589, 10.858], [6.426, 2.941, 16.707], [1.742, 5.693, 17.876], [8.159, 0.092, 17.31], [6.486, 10.017, 17.32], [1.586, 10.043, 16.084]]}, "notes_on_the_results": {"known_limit": "Where our DFT code holds a lanthanide's 4f shell in the core, it uses pslibrary's PAW files with an added f projector. That projector was set by agreement with VASP, so a repeat in VASP isn't wholly independent. "}, "run_times": ["melt and quench of 2 cells with the learned potential PET-MAD, 64 runs (167 atoms): 2,354 to 7,652 s each on 4 vCPUs (AMD EPYC, Intel Xeon).", "r²SCAN relaxation in our DFT code, 128 runs (167 atoms): 115 to 1,089 s each on 16 vCPUs (AMD EPYC, Intel Xeon).", "HSE06 single point in our DFT code, 4 runs (167 atoms): 449 to 905 s each on 16 vCPUs (AMD EPYC, Intel Xeon)."]}